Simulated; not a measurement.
{"material": "amorphous Hf₀.₅La₀.₅O₁.₂₇N₀.₃₂ on InSb", "family": "amorphous insulators on silicon, germanium and other cubic channels", "design": {"channel": "InSb", "host": "La", "guest": "Hf", "share": 0.5, "nitrogen": 0.2}, "what": "one cell of amorphous Hf₀.₅La₀.₅O₁.₂₇N₀.₃₂", "formula": "Hf19La19N13O47", "method": "Quenched from the melt with the learned potential PET-MAD, which also gave the vibrations, and relaxed with its cell in r²SCAN (our DFT code). The gap with vibrations is from one snapshot, so its difference from the gap at rest is noisy. A gap is at Γ. It passes over one filled level for every 20 anions, and up to as many empty ones that are spread over fewer than ten atoms. The optical permittivity is from r²SCAN in VASP.", "check_against_measurements": {"summary": "This method failed its check, against internal photoemission from one group on 12 channels and photoemission from seven groups on silicon. Between channels, a change in the insulator's conduction edge over the channel's valence edge was 0.68 eV off (root mean square), where 0.5 was allowed and predicting no change gives 0.70. A change of insulator was 0.69 eV off for electrons, against 0.64, and 0.87 for holes, against 0.92. Without silica, both were about twice as far off as predicting no change. Against internal photoemission, the conduction edges of insulators other than silica lay 0.5 eV too low on silicon, on average, and 0.5 eV too high on germanium. Barriers for holes were 0.7 eV too high on average, and Al₂O₃'s and HfO₂'s on silicon 0.9 to 2.3 eV too high. Nine of the alloy channels weren't compared, SiGe among them. The channel's gap, which the barrier for electrons subtracts, is unchecked, as are the density, the permittivity and the bonds.", "properties": {}}, "caveats": ["By our own rule, a cell is partly crystallised if its cations' strongest Bragg peak is over half a perfect crystal's. Glassy ones have 0.15 to 0.4 of it, and some lie between.", "The hybrid's gaps of these glasses can miss those of real films by about 2 eV either way. Silica's is 9.9 eV against a measured 8.9 (Afanas'ev and Stesmans, 2000)."], "quench_ps": 14.1, "partly_crystallised": false, "density_g_cm3": 7.553, "optical_permittivity_zz": 4.644, "gap_ev": {"r2scan": 3.064, "hse06": 3.867, "dielectric_dependent_pbe0": 4.337, "dielectric_dependent_pbe0_with_vibrations": 4.07}, "cations": {"Hf": {"anions_around": 5.684, "median_bond_angstrom": 2.094}, "La": {"anions_around": 6.789, "median_bond_angstrom": 2.507}}, "largest_force_left_ev_angstrom": 0.033, "structure_from_learned_potential": {"lattice_angstrom": [[11.546, 0.0, 0.0], [0.0, 11.546, 0.0], [0.0, 0.0, 11.546]], "sites_fractional": [["N", 0.1718, 0.7681, 0.332], ["Hf", 0.1704, 0.4468, 0.1015], ["Hf", 0.5107, 0.255, 0.6442], ["Hf", 0.7817, 0.664, 0.6239], ["O", 0.81, 0.9237, 0.3613], ["O", 0.0823, 0.5826, 0.189], ["La", 0.452, 0.9511, 0.0863], ["Hf", 0.6943, 0.8347, 0.2369], ["Hf", 0.8882, 0.9148, 0.5243], ["La", 0.7468, 0.3683, 0.7951], ["O", 0.8053, 0.6688, 0.2569], ["N", 0.6076, 0.4593, 0.282], ["Hf", 0.0685, 0.2733, 0.3299], ["La", 0.63, 0.7578, 0.8736], ["N", 0.5518, 0.9312, 0.292], ["O", 0.6549, 0.5989, 0.7455], ["O", 0.292, 0.5741, 0.0852], ["O", 0.0562, 0.4133, 0.4273], ["La", 0.2547, 0.455, 0.6338], ["O", 0.8513, 0.7089, 0.9105], ["La", 0.6506, 0.3113, 0.1318], ["Hf", 0.8736, 0.064, 0.261], ["O", 0.3743, 0.7735, 0.1328], ["O", 0.6372, 0.6471, 0.5252], ["N", 0.7784, 0.8291, 0.6856], ["La", 0.2602, 0.2126, 0.8507], ["O", 0.6153, 0.1196, 0.0436], ["O", 0.8716, 0.1599, 0.1098], ["N", 0.5336, 0.9189, 0.6283], ["Hf", 0.5404, 0.5222, 0.6345], ["O", 0.5858, 0.7055, 0.3141], ["O", 0.2716, 0.9894, 0.1981], ["La", 0.0426, 0.5735, 0.8176], ["O", 0.7971, 0.0561, 0.5791], ["N", 0.9298, 0.1878, 0.3733], ["O", 0.0327, 0.996, 0.2244], ["Hf", 0.2126, 0.717, 0.1675], ["O", 0.9301, 0.9796, 0.9231], ["O", 0.7802, 0.952, 0.1329], ["N", 0.254, 0.5382, 0.8262], ["La", 0.7651, 0.2441, 0.4909], ["La", 0.4311, 0.3995, 0.3749], ["O", 0.4462, 0.8829, 0.8882], ["O", 0.9799, 0.9448, 0.6803], ["O", 0.3683, 0.2929, 0.5336], ["Hf", 0.3964, 0.9463, 0.7349], ["O", 0.0729, 0.29, 0.1549], ["O", 0.4025, 0.1287, 0.7154], ["Hf", 0.7672, 0.0624, 0.9919], ["O", 0.7028, 0.9614, 0.8597], ["O", 0.8381, 0.2056, 0.8888], ["La", 0.8852, 0.5814, 0.0719], ["N", 0.0362, 0.4518, 0.9854], ["O", 0.0501, 0.9524, 0.4699], ["O", 0.4672, 0.215, 0.2617], ["O", 0.7107, 0.1574, 0.295], ["N", 0.6143, 0.3866, 0.5661], ["O", 0.9072, 0.7409, 0.513], ["Hf", 0.1716, 0.9461, 0.336], ["N", 0.0855, 0.5648, 0.6082], ["O", 0.3299, 0.7877, 0.6919], ["N", 0.8028, 0.4065, 0.0267], ["O", 0.5671, 0.1462, 0.504], ["O", 0.2595, 0.3826, 0.254], ["Hf", 0.6738, 0.0023, 0.69], ["La", 0.291, 0.7274, 0.8909], ["La", 0.4667, 0.8098, 0.4611], ["La", 0.2944, 0.1968, 0.1675], ["N", 0.4602, 0.3971, 0.7558], ["Hf", 0.956, 0.4447, 0.5747], ["La", 0.0252, 0.6295, 0.3848], ["O", 0.1908, 0.1539, 0.3573], ["Hf", 0.9471, 0.295, 0.0133], ["O", 0.4696, 0.6303, 0.9217], ["Hf", 0.6977, 0.5783, 0.3666], ["O", 0.8369, 0.519, 0.4693], ["Hf", 0.5627, 0.0968, 0.342], ["O", 0.4073, 0.5517, 0.5233], ["O", 0.222, 0.9957, 0.7134], ["Hf", 0.9121, 0.8477, 0.8166], ["N", 0.8838, 0.3052, 0.6541], ["O", 0.2988, 0.9412, 0.4671], ["O", 0.0702, 0.772, 0.8014], ["O", 0.1423, 0.7984, 0.0377], ["O", 0.0716, 0.185, 0.9232], ["O", 0.6486, 0.1793, 0.7245], ["La", 0.1489, 0.828, 0.6171], ["O", 0.6227, 0.7765, 0.0825], ["O", 0.2977, 0.0786, 0.9909], ["O", 0.5178, 0.4292, 0.038], ["La", 0.5043, 0.6114, 0.1355], ["La", 0.2516, 0.1285, 0.5529], ["Hf", 0.3998, 0.4665, 0.909], ["O", 0.2897, 0.3465, 0.0032], ["La", 0.1024, 0.9975, 0.0362], ["O", 0.153, 0.2597, 0.6775], ["O", 0.8682, 0.5358, 0.7092], ["La", 0.977, 0.1461, 0.7417]]}, "structure_after_r2scan": {"lattice_angstrom": [[11.639, 0.319, -0.097], [0.319, 11.241, 0.258], [-0.097, 0.258, 11.719]], "sites_fractional": [["N", 0.2179, 0.761, 0.3407], ["Hf", 0.177, 0.4507, 0.1102], ["Hf", 0.5056, 0.2598, 0.6502], ["Hf", 0.7868, 0.6461, 0.6208], ["O", 0.808, 0.9135, 0.3424], ["O", 0.0924, 0.592, 0.1972], ["La", 0.4608, 0.9554, 0.0827], ["Hf", 0.6976, 0.8274, 0.2317], ["Hf", 0.8658, 0.8968, 0.5111], ["La", 0.7458, 0.3613, 0.7761], ["O", 0.8021, 0.6615, 0.2559], ["N", 0.6317, 0.4336, 0.3073], ["Hf", 0.0612, 0.271, 0.3261], ["La", 0.6319, 0.7529, 0.872], ["N", 0.5527, 0.9281, 0.2871], ["O", 0.6639, 0.5902, 0.7465], ["O", 0.2982, 0.5748, 0.0936], ["O", 0.057, 0.4048, 0.4296], ["La", 0.2615, 0.4963, 0.6352], ["O", 0.8507, 0.7093, 0.9031], ["La", 0.6602, 0.302, 0.1338], ["Hf", 0.8758, 0.0561, 0.2551], ["O", 0.3762, 0.7782, 0.1129], ["O", 0.6388, 0.6437, 0.5261], ["N", 0.7807, 0.8191, 0.6707], ["La", 0.2565, 0.2237, 0.8583], ["O", 0.6254, 0.1242, 0.0234], ["O", 0.885, 0.1475, 0.1007], ["N", 0.5252, 0.9146, 0.6289], ["Hf", 0.541, 0.533, 0.6398], ["O", 0.5824, 0.6945, 0.3094], ["O", 0.2669, 0.9851, 0.2081], ["La", 0.0435, 0.5753, 0.8209], ["O", 0.7307, 0.0315, 0.5163], ["N", 0.9299, 0.1784, 0.3671], ["O", 0.0351, 0.9787, 0.2325], ["Hf", 0.2216, 0.7198, 0.173], ["O", 0.9421, 0.9852, 0.9121], ["O", 0.7841, 0.9432, 0.1224], ["N", 0.2562, 0.5469, 0.8347], ["La", 0.7626, 0.267, 0.4727], ["La", 0.451, 0.373, 0.3792], ["O", 0.4535, 0.8939, 0.8812], ["O", 0.9504, 0.9604, 0.6614], ["O", 0.3542, 0.3237, 0.5501], ["Hf", 0.3924, 0.9521, 0.7293], ["O", 0.0773, 0.2866, 0.1551], ["O", 0.3914, 0.1385, 0.7154], ["Hf", 0.7768, 0.0596, 0.9821], ["O", 0.7281, 0.951, 0.8483], ["O", 0.8423, 0.2176, 0.891], ["La", 0.8897, 0.5935, 0.0811], ["N", 0.0386, 0.4625, 0.995], ["O", 0.0327, 0.8851, 0.4553], ["O", 0.4829, 0.1948, 0.2629], ["O", 0.7161, 0.1508, 0.2871], ["N", 0.6143, 0.3909, 0.5806], ["O", 0.861, 0.7241, 0.4819], ["Hf", 0.1747, 0.9412, 0.3469], ["N", 0.0777, 0.586, 0.5947], ["O", 0.3172, 0.7981, 0.7111], ["N", 0.8108, 0.4148, 0.0532], ["O", 0.5354, 0.19, 0.4865], ["O", 0.2649, 0.3735, 0.2577], ["Hf", 0.67, 0.9881, 0.6723], ["La", 0.2911, 0.7384, 0.9045], ["La", 0.4513, 0.7916, 0.4494], ["La", 0.3047, 0.1907, 0.179], ["N", 0.4642, 0.402, 0.7632], ["Hf", 0.9815, 0.4187, 0.5874], ["La", 0.0365, 0.6463, 0.3996], ["O", 0.1861, 0.1485, 0.3638], ["Hf", 0.9497, 0.3042, 0.0188], ["O", 0.4753, 0.6285, 0.9235], ["Hf", 0.7074, 0.57, 0.3742], ["O", 0.8378, 0.4926, 0.4818], ["Hf", 0.5885, 0.0794, 0.362], ["O", 0.4112, 0.5918, 0.5298], ["O", 0.198, 0.0319, 0.7172], ["Hf", 0.8993, 0.8546, 0.8116], ["N", 0.8763, 0.2834, 0.6394], ["O", 0.2791, 0.9529, 0.4927], ["O", 0.0614, 0.7789, 0.8027], ["O", 0.1423, 0.8061, 0.0421], ["O", 0.0758, 0.1958, 0.9245], ["O", 0.6446, 0.1624, 0.7147], ["La", 0.1395, 0.8491, 0.6296], ["O", 0.6257, 0.7745, 0.0774], ["O", 0.2982, 0.0816, 0.9972], ["O", 0.5136, 0.4238, 0.0541], ["La", 0.5103, 0.6099, 0.1356], ["La", 0.2411, 0.1607, 0.5571], ["Hf", 0.4045, 0.466, 0.9145], ["O", 0.2929, 0.3465, 0.0099], ["La", 0.1002, 0.0086, 0.0478], ["O", 0.1223, 0.3147, 0.6711], ["O", 0.8835, 0.5123, 0.7132], ["La", 0.9865, 0.1417, 0.7512]]}, "run_times": ["r²SCAN and HSE06 on the channel's crystal in our DFT code (8 atoms): 59 s on 16 vCPUs (AMD EPYC).", "melt, quench and vibrations of the glass with PET-MAD, 6 runs (98 atoms): 749 to 2,158 s each on 4 vCPUs (AMD EPYC, Intel Xeon).", "r²SCAN relaxation of the glass in our DFT code, 6 runs (98 atoms): 384 to 1,051 s each on 16 vCPUs (AMD EPYC, Intel Xeon).", "levels of the glass in our DFT code, once with HSE06 and twice with dielectric-dependent PBE0, 6 runs (98 atoms): 467 to 2,624 s each on 16 vCPUs (AMD EPYC, Intel Xeon).", "melt and quench of the insulator on the channel with PET-MAD, 10 runs (270 atoms): 1,353 to 10,587 s each on 16 vCPUs (AMD EPYC).", "r²SCAN relaxation of the stack in our DFT code, 10 runs (270 atoms): 791 to 1,248 s each on 16 vCPUs (AMD EPYC, Intel Xeon)."]}